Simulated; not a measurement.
{"material": "amorphous P₀.₉B₀.₁O₂.₄ on 4H-SiC", "family": "amorphous insulators on GaN and silicon carbide", "design": {"channel": "4H-SiC", "host": "P", "guest": "B", "share": 0.1, "nitrogen": 0}, "what": "one cell of amorphous P₀.₉B₀.₁O₂.₄", "formula": "B3O77P29", "method": "Quenched from the melt with the learned potential PET-MAD, which also gave the vibrations, and relaxed with its cell in r²SCAN (our DFT code). The gap with vibrations is from one snapshot, so its difference from the gap at rest is noisy. A gap is at Γ. It passes over one filled level for every 20 anions, and up to as many empty ones that are spread over fewer than ten atoms. The optical permittivity is from r²SCAN in VASP.", "check_against_measurements": {"summary": "Barriers for holes were compared with 18 photoemission values from three groups, mostly of simple oxides on GaN. A change of insulator within one group's values was 0.63 eV off, against 1.03 eV for predicting no change, but among the metal oxides alone it was hardly better than predicting no change. Barriers for electrons failed the same check (1.6 eV off, no better than no change), and oxynitrides, the interface's own dipole and the other properties are unchecked.", "properties": {"barrier for holes": {"bar": "missed, with an error in a change of 0.63 eV, where 0.5 was allowed and predicting no change gives 1.03", "least_change_taken_as_resolved": "0.65 eV"}}, "failed": {"barrier for electrons": "an error in a change of 1.63 eV, against a bar of 0.50 and 1.60 for predicting no change"}}, "known_limit": "Against 12 measured cases on GaN and SiC, ten of this method's conduction edges were within about 0.8 eV, as often high as low. MgO's was about 3 eV too low, and that of an oxide of Al and Ti 1.5 eV too high. So a change in the barrier for electrons between insulators was no better than predicting none.", "caveats": ["By our own rule, a cell is partly crystallised if its cations' strongest Bragg peak is over half a perfect crystal's. Glassy ones have 0.15 to 0.4 of it, and some lie between.", "The hybrid's gaps of these glasses can miss those of real films by about 2 eV either way. Silica's is 9.9 eV against a measured 8.9 (Afanas'ev and Stesmans, 2000), and MgO's barriers on GaN are 2.3 eV for holes and 0.1 for electrons, against a measured 1.2 and 2.8 (Supardan and colleagues, 2019)."], "quench_ps": 15.0, "partly_crystallised": false, "density_g_cm3": 1.947, "optical_permittivity_zz": 1.979, "gap_ev": {"r2scan": 5.35, "hse06": 6.503, "dielectric_dependent_pbe0": 10.06, "dielectric_dependent_pbe0_with_vibrations": 9.866}, "cations": {"B": {"anions_around": 4.0, "median_bond_angstrom": 1.471}, "P": {"anions_around": 4.0, "median_bond_angstrom": 1.573}}, "largest_force_left_ev_angstrom": 0.048, "structure_from_learned_potential": {"lattice_angstrom": [[12.446, 0.0, 0.0], [0.0, 12.446, 0.0], [0.0, 0.0, 12.446]], "sites_fractional": [["P", 0.4209, 0.2134, 0.3392], ["O", 0.5732, 0.2409, 0.7205], ["P", 0.0296, 0.2548, 0.437], ["O", 0.1678, 0.9515, 0.6036], ["O", 0.2487, 0.2896, 0.6034], ["O", 0.8417, 0.0045, 0.8102], ["O", 0.967, 0.9956, 0.5883], ["O", 0.9384, 0.9184, 0.9739], ["O", 0.7025, 0.108, 0.0734], ["P", 0.4355, 0.6107, 0.4031], ["O", 0.8369, 0.7883, 0.6176], ["O", 0.5021, 0.3919, 0.8494], ["O", 0.2701, 0.1052, 0.5292], ["O", 0.4427, 0.6161, 0.6536], ["P", 0.856, 0.5792, 0.7301], ["P", 0.383, 0.7193, 0.6048], ["O", 0.6139, 0.7362, 0.9743], ["O", 0.2335, 0.4075, 0.7502], ["P", 0.2562, 0.2222, 0.5028], ["P", 0.7588, 0.7072, 0.5669], ["O", 0.6978, 0.4188, 0.8396], ["O", 0.7502, 0.8649, 0.9097], ["O", 0.1605, 0.2455, 0.4259], ["O", 0.6391, 0.7488, 0.5857], ["O", 0.3552, 0.583, 0.3246], ["O", 0.9525, 0.1494, 0.8995], ["O", 0.0251, 0.8198, 0.6503], ["P", 0.2378, 0.0976, 0.0353], ["O", 0.6714, 0.7909, 0.2745], ["O", 0.4833, 0.2063, 0.9051], ["O", 0.2433, 0.2185, 0.0806], ["O", 0.9939, 0.3645, 0.448], ["O", 0.3342, 0.0919, 0.9546], ["O", 0.3597, 0.1359, 0.2785], ["P", 0.5836, 0.8235, 0.6747], ["P", 0.5947, 0.2872, 0.3276], ["P", 0.707, 0.1241, 0.1975], ["O", 0.8665, 0.4522, 0.7298], ["O", 0.4919, 0.0024, 0.8609], ["O", 0.0587, 0.985, 0.7702], ["O", 0.9175, 0.1548, 0.704], ["P", 0.0599, 0.9393, 0.6618], ["O", 0.5388, 0.1853, 0.3884], ["P", 0.9308, 0.1925, 0.2275], ["O", 0.0182, 0.182, 0.5432], ["O", 0.879, 0.3818, 0.9327], ["O", 0.773, 0.6679, 0.4589], ["O", 0.5788, 0.4662, 0.6479], ["O", 0.358, 0.2651, 0.4393], ["P", 0.49, 0.272, 0.7947], ["P", 0.4748, 0.4994, 0.6082], ["O", 0.072, 0.473, 0.8551], ["O", 0.5079, 0.0776, 0.054], ["P", 0.5937, 0.4554, 0.9069], ["P", 0.7647, 0.727, 0.2104], ["O", 0.8997, 0.8112, 0.7985], ["O", 0.6034, 0.4482, 0.0224], ["P", 0.8201, 0.4428, 0.8544], ["P", 0.4618, 0.0841, 0.9382], ["O", 0.225, 0.3659, 0.9468], ["P", 0.8568, 0.1294, 0.8112], ["O", 0.1422, 0.1085, 0.9447], ["O", 0.4611, 0.8136, 0.6445], ["P", 0.1762, 0.3246, 0.0593], ["O", 0.1351, 0.0048, 0.4091], ["O", 0.6292, 0.9291, 0.6852], ["O", 0.4754, 0.3156, 0.2802], ["O", 0.2719, 0.7313, 0.6338], ["P", 0.6857, 0.8324, 0.0089], ["P", 0.5395, 0.694, 0.8762], ["O", 0.5518, 0.6455, 0.3562], ["O", 0.8733, 0.7133, 0.2464], ["B", 0.3133, 0.3496, 0.6845], ["O", 0.4952, 0.728, 0.1749], ["O", 0.4124, 0.7091, 0.4805], ["O", 0.5991, 0.7484, 0.7787], ["P", 0.1543, 0.3921, 0.8404], ["P", 0.2211, 0.9791, 0.4845], ["O", 0.1709, 0.399, 0.147], ["B", 0.6068, 0.0334, 0.0926], ["P", 0.062, 0.1986, 0.9188], ["P", 0.8751, 0.9005, 0.8786], ["O", 0.6188, 0.0366, 0.2139], ["O", 0.8224, 0.5763, 0.8542], ["O", 0.7595, 0.6092, 0.6585], ["O", 0.8194, 0.1221, 0.5232], ["P", 0.5818, 0.6982, 0.2459], ["O", 0.949, 0.6514, 0.705], ["O", 0.3186, 0.9153, 0.4744], ["P", 0.9191, 0.1115, 0.5813], ["O", 0.4258, 0.7102, 0.8895], ["O", 0.7648, 0.7853, 0.0925], ["O", 0.8143, 0.1106, 0.2531], ["O", 0.3725, 0.2767, 0.7536], ["B", 0.9296, 0.7743, 0.6904], ["O", 0.6199, 0.9225, 0.0527], ["O", 0.6518, 0.3686, 0.3865], ["O", 0.2246, 0.0131, 0.1122], ["O", 0.6573, 0.2369, 0.2281], ["O", 0.8861, 0.2996, 0.2114], ["O", 0.3761, 0.4287, 0.6274], ["O", 0.0617, 0.2772, 0.0163], ["O", 0.4721, 0.5176, 0.4811], ["O", 0.9964, 0.1277, 0.1546], ["O", 0.1008, 0.2682, 0.8223], ["O", 0.7641, 0.1935, 0.8366], ["O", 0.9845, 0.1798, 0.3484], ["O", 0.5805, 0.5749, 0.8616], ["O", 0.6813, 0.6283, 0.1963]]}, "structure_after_r2scan": {"lattice_angstrom": [[12.576, -0.12, -0.349], [-0.12, 11.875, 0.144], [-0.349, 0.144, 12.361]], "sites_fractional": [["P", 0.4285, 0.2109, 0.3512], ["O", 0.5604, 0.2223, 0.7353], ["P", 0.0374, 0.265, 0.4201], ["O", 0.1655, 0.9409, 0.6049], ["O", 0.2434, 0.2916, 0.5947], ["O", 0.8437, 0.012, 0.8023], ["O", 0.9696, 0.9968, 0.583], ["O", 0.9445, 0.9289, 0.9748], ["O", 0.6826, 0.1273, 0.0786], ["P", 0.4346, 0.6105, 0.3925], ["O", 0.8346, 0.7919, 0.6204], ["O", 0.4935, 0.3847, 0.8522], ["O", 0.2701, 0.0994, 0.5264], ["O", 0.4571, 0.6197, 0.644], ["P", 0.8407, 0.5751, 0.7477], ["P", 0.3846, 0.7202, 0.593], ["O", 0.6142, 0.739, 0.9713], ["O", 0.235, 0.4125, 0.742], ["P", 0.2572, 0.222, 0.4962], ["P", 0.7505, 0.7081, 0.5736], ["O", 0.6876, 0.406, 0.8703], ["O", 0.7523, 0.8761, 0.9166], ["O", 0.1651, 0.2459, 0.4112], ["O", 0.6367, 0.7621, 0.5816], ["O", 0.3609, 0.5803, 0.3046], ["O", 0.9609, 0.1585, 0.8919], ["O", 0.0212, 0.8157, 0.6662], ["P", 0.2456, 0.0786, 0.0381], ["O", 0.6841, 0.7924, 0.2767], ["O", 0.4637, 0.1899, 0.9124], ["O", 0.2725, 0.2105, 0.0548], ["O", 0.0116, 0.382, 0.4279], ["O", 0.3275, 0.046, 0.953], ["O", 0.3779, 0.1127, 0.3035], ["P", 0.5814, 0.8384, 0.6666], ["P", 0.5896, 0.3105, 0.3273], ["P", 0.7002, 0.138, 0.2031], ["O", 0.8454, 0.4423, 0.7497], ["O", 0.4958, 0.9799, 0.8715], ["O", 0.0674, 0.997, 0.7675], ["O", 0.9269, 0.1645, 0.6915], ["P", 0.0611, 0.94, 0.6637], ["O", 0.549, 0.2079, 0.4059], ["P", 0.9224, 0.203, 0.2123], ["O", 0.0231, 0.1917, 0.5304], ["O", 0.8779, 0.3775, 0.9585], ["O", 0.7617, 0.6569, 0.4705], ["O", 0.5809, 0.455, 0.6436], ["O", 0.3612, 0.268, 0.4413], ["P", 0.4777, 0.2592, 0.8013], ["P", 0.4781, 0.4955, 0.6036], ["O", 0.0684, 0.4601, 0.8386], ["O", 0.4963, 0.0571, 0.0647], ["P", 0.5818, 0.4551, 0.9154], ["P", 0.768, 0.7155, 0.2184], ["O", 0.8912, 0.8102, 0.8061], ["O", 0.5784, 0.4578, 0.0319], ["P", 0.81, 0.4323, 0.8773], ["P", 0.4537, 0.0593, 0.9446], ["O", 0.2367, 0.3842, 0.9431], ["P", 0.867, 0.1419, 0.7972], ["O", 0.1395, 0.0853, 0.956], ["O", 0.46, 0.8242, 0.6302], ["P", 0.2043, 0.3226, 0.053], ["O", 0.1221, 0.0019, 0.4095], ["O", 0.6238, 0.9513, 0.6757], ["O", 0.4675, 0.3145, 0.2747], ["O", 0.2772, 0.7183, 0.627], ["P", 0.6919, 0.8331, 0.0139], ["P", 0.5391, 0.7, 0.8687], ["O", 0.5512, 0.6537, 0.3589], ["O", 0.8742, 0.6939, 0.26], ["B", 0.3095, 0.3491, 0.6804], ["O", 0.5026, 0.7436, 0.1712], ["O", 0.4049, 0.7095, 0.4679], ["O", 0.5985, 0.7616, 0.7746], ["P", 0.1611, 0.3912, 0.8324], ["P", 0.2111, 0.9712, 0.4839], ["O", 0.2109, 0.3853, 0.1508], ["B", 0.6021, 0.0331, 0.1036], ["P", 0.0757, 0.1896, 0.9199], ["P", 0.8743, 0.9067, 0.8815], ["O", 0.6195, 0.0406, 0.2247], ["O", 0.8129, 0.5735, 0.8714], ["O", 0.7443, 0.6142, 0.6751], ["O", 0.8249, 0.1284, 0.5076], ["P", 0.5854, 0.7041, 0.2475], ["O", 0.937, 0.6441, 0.7193], ["O", 0.3029, 0.9009, 0.4719], ["P", 0.9253, 0.1187, 0.569], ["O", 0.4266, 0.7143, 0.8761], ["O", 0.7707, 0.7729, 0.0956], ["O", 0.8115, 0.1216, 0.2519], ["O", 0.3621, 0.2663, 0.7522], ["B", 0.9237, 0.7719, 0.7005], ["O", 0.6354, 0.9237, 0.0664], ["O", 0.6378, 0.4118, 0.3703], ["O", 0.2346, 0.0078, 0.1323], ["O", 0.6566, 0.2533, 0.2398], ["O", 0.8815, 0.3165, 0.1969], ["O", 0.3778, 0.4281, 0.6282], ["O", 0.0864, 0.2739, 0.0149], ["O", 0.4655, 0.5114, 0.4749], ["O", 0.9741, 0.1321, 0.1368], ["O", 0.1271, 0.2535, 0.8238], ["O", 0.7799, 0.215, 0.8149], ["O", 0.9884, 0.1882, 0.3313], ["O", 0.5782, 0.5752, 0.8547], ["O", 0.6747, 0.6207, 0.2037]]}, "run_times": ["r²SCAN and HSE06 on the channel's crystal in our DFT code (8 atoms): 8 s on 16 vCPUs (Intel Xeon).", "melt, quench and vibrations of the glass with PET-MAD, 6 runs (109 atoms): 2,769 to 3,545 s each on 4 vCPUs (AMD EPYC).", "r²SCAN relaxation of the glass in our DFT code, 5 runs (109 atoms): 585 to 1,845 s each on 16 vCPUs (AMD EPYC, Intel Xeon).", "levels of the glass in our DFT code, once with HSE06 and twice with dielectric-dependent PBE0, 5 runs (109 atoms): 256 to 562 s each on 16 vCPUs (AMD EPYC, Intel Xeon).", "r²SCAN relaxation of the glass in our DFT code, with no result: 3,229 s on 16 vCPUs (Intel Xeon).", "melt and quench of the insulator on the channel with PET-MAD, 10 runs (282 atoms): 1,109 to 1,612 s each on 16 vCPUs (AMD EPYC, Intel Xeon).", "r²SCAN relaxation of the stack in our DFT code, 10 runs (378 atoms): 290 to 969 s each on 16 vCPUs (AMD EPYC, Intel Xeon)."]}